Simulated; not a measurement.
{"pair": "Li–Zr", "atomic_numbers": [3, 40], "series": ["Short-range repulsion between Li and another atom", "Short-range repulsion between Zr and another atom"], "about": "The energy of two neutral atoms as they're pushed together, over that of the separate atoms in the same method. It sets how an ion scatters and slows in plasma etching, sputtering and implantation. Each value is that of the lowest electronic state found with the nuclei at rest. A real collision can be too fast to stay in that state, and can eject electrons, and in a solid the neighbours change the last few eV.", "method": "All-electron calculations in PySCF, spin-unrestricted, with scalar relativity (spin-free X2C), Gaussian nuclei, density fitting and no spin–orbit coupling. The basis is Dyall's uncontracted all-electron triple-zeta one, to which we added even-tempered diffuse functions, and d and f functions in its gaps. It has no counterpoise correction. Of the functionals, r²SCAN is the main one, and only ωB97M-V has a term for dispersion.", "search": "At each distance r²SCAN searched the spins and the numbers of filled σ, π, δ and φ orbitals, in the like double-zeta basis, with real orbitals and the symmetry C2v. It moved one electron at a time, tried the neighbouring distances' configurations and orbitals, and tried opposite spins on the two atoms. The other methods ranked up to twelve of its configurations within 2 eV of its lowest, in that basis. Its own lowest few and each of theirs were then run in the triple-zeta basis, where each method gives its lowest. They all start from r²SCAN's orbitals, so they can miss a state that it puts higher or lacks, as where Hartree–Fock would part the two spins further, or slide into another of the same symmetry. No solution's stability was tested, so one may be a saddle point, and too high. For each free atom, up to eight within 2 eV were run in every method. A d-block atom was also run from every high-spin filling of its s and d orbitals, and of their hybrids. Under about 100 eV, Hartree–Fock then made a like search of its own for the pair, and gives the lower of its two results. MP2 and CCSD(T) weren't run on that search's states.", "correlated_methods": "CCSD(T) is unrestricted MP2 in the triple-zeta basis, plus the difference between CCSD(T) and MP2 in the double-zeta one, without its highest empty orbitals. For the pair it's the lowest over the configurations that are lowest in r²SCAN, ωB97M-V or MP2. A run with an amplitude over 0.6 has broken down, and isn't counted, for the pair or for an atom. CCSD(T) also needs the same Hartree–Fock determinant in both bases. So under 100 eV it isn't given where a jump in the difference between their MP2 correlation energies suggests otherwise, as at about 0.2% of points. MP2 and CCSD(T) correlate the outer 33 of the 43 electrons, and are given only at distances where a gap still lies between those and the rest. In MP2 tests of four heavy pairs that freeze shallow shells, that raised the repulsion by up to 4% at 20 to 110 eV, and by up to 16% at a few eV.", "formulas": "ZBL, Kr–C and Molière aren't calculations of this pair. They're the general screened Coulomb formulas that simulators of sputtering and implantation use, with the last two on Firsov's screening length, as in SDTrimSP's manual (Mutzke et al., report IPP 2019-02).", "numerical_checks": "A sample of 89 pairs was searched again, about twice as widely. Atoms with open d shells are the hardest to search, and there is one such atom in 39 of those pairs, and two in 14. Of the sample's 1845 distances, the second search was over 0.05 eV lower at 5 (at worst by 0.08 eV, for Mg–La at 2.2 Å, or 4% of its energy of 2.11 eV), and the first at 4 (at worst by 0.12 eV, for Br–Zr at 2 Å, or 7.1% of its energy of -1.67 eV). At 24 test geometries of 12 pairs, a much finer grid, exact integrals on the same density, and dropping fewer nearly dependent functions each moved r²SCAN's repulsion by at most 0.004 eV, and at most 0.7%.", "lab_check": "This sort of pair hasn't been checked against measurements, which we have only for pairs of noble gases. Pairs of noble gases missed our check against 26 curves of 14 pairs, which were fitted to the scattering of fast beams between 1954 and 1974, and mostly come from one review (Leonas, Sov. Phys. Usp. 15, 266 (1973)). At the middles of those curves, from 0.4 to 78 eV, r²SCAN's closest approach is off by a mean 5.4% (the mark was 5%, the signed mean is +3.7% and the worst 13%), CCSD(T)'s by 5.4% and the ZBL formula's by 9.7%. In its changes between pairs, of a mean 0.61 Å, r²SCAN is off by 21% (the mark was a third), with the right sign in 219 of the 222 over 0.1 Å.", "doubts": ["CCSD(T) puts the free Zr atom's configuration that is lowest in r²SCAN 0.7 eV over another. So the two methods' curves end in unlike atoms, and r²SCAN's last few eV are less sure, as are the formulas' errors against them."], "free_atoms_in_r²SCAN": {"Li": {"spin": 1, "highest_filled_level_eV": -3.26}, "Zr": {"spin": 4, "highest_filled_level_eV": -3.19, "spin_in_other_methods": {"LDA": 2, "ωB97M-V": 2, "Hartree–Fock": 2, "MP2": 2, "CCSD(T)": 2}}}, "energies_eV": [{"distance_Å": 0.1, "r²SCAN": 8293.1, "LDA": 8289.4, "PBE0": 8292.0, "ωB97M-V": 8293.5, "Hartree–Fock": 8296.1, "MP2": 8292.9, "CCSD(T)": 8293.3, "ZBL": 8477.4, "Kr–C": 8458.6, "Molière": 8080.7}, {"distance_Å": 0.125, "r²SCAN": 5736.3, "LDA": 5732.8, "PBE0": 5735.2, "ωB97M-V": 5736.6, "Hartree–Fock": 5738.9, "MP2": 5735.9, "CCSD(T)": 5736.3, "ZBL": 5892.6, "Kr–C": 5860.9, "Molière": 5609.4}, {"distance_Å": 0.15, "r²SCAN": 4150.1, "LDA": 4147.0, "PBE0": 4149.2, "ωB97M-V": 4150.4, "Hartree–Fock": 4152.4, "MP2": 4149.5, "CCSD(T)": 4149.9, "ZBL": 4299.2, "Kr–C": 4271.1, "Molière": 4094.0}, {"distance_Å": 0.2, "r²SCAN": 2406.6, "LDA": 2403.7, "PBE0": 2405.8, "ωB97M-V": 2406.9, "Hartree–Fock": 2409.1, "MP2": 2406.0, "CCSD(T)": 2406.4, "ZBL": 2513.0, "Kr–C": 2504.8, "Molière": 2413.8}, {"distance_Å": 0.25, "r²SCAN": 1553.8, "LDA": 1550.4, "PBE0": 1553.2, "ωB97M-V": 1554.4, "Hartree–Fock": 1557.2, "MP2": 1553.6, "CCSD(T)": 1554.1, "ZBL": 1593.0, "Kr–C": 1600.9, "Molière": 1561.3}, {"distance_Å": 0.3, "r²SCAN": 1076.0, "LDA": 1072.3, "PBE0": 1075.6, "ωB97M-V": 1076.8, "Hartree–Fock": 1080.4, "MP2": 1076.4, "CCSD(T)": 1077.0, "ZBL": 1065.9, "Kr–C": 1081.8, "Molière": 1075.9}, {"distance_Å": 0.35, "r²SCAN": 768.2, "LDA": 764.0, "PBE0": 767.7, "ωB97M-V": 768.1, "Hartree–Fock": 772.6, "MP2": 768.3, "CCSD(T)": 768.7, "ZBL": 742.0, "Kr–C": 760.2, "Molière": 776.0}, {"distance_Å": 0.4, "r²SCAN": 554.5, "LDA": 550.9, "PBE0": 554.0, "ωB97M-V": 554.2, "Hartree–Fock": 558.9, "MP2": 554.4, "CCSD(T)": 554.7, "ZBL": 532.7, "Kr–C": 550.0, "Molière": 578.8}, {"distance_Å": 0.45, "r²SCAN": 405.3, "LDA": 402.2, "PBE0": 404.9, "ωB97M-V": 405.0, "Hartree–Fock": 409.1, "MP2": 405.1, "CCSD(T)": 405.3, "ZBL": 392.1, "Kr–C": 407.2, "Molière": 442.7}, {"distance_Å": 0.5, "r²SCAN": 301.2, "LDA": 298.4, "PBE0": 300.7, "ωB97M-V": 300.8, "Hartree–Fock": 304.5, "MP2": 300.8, "CCSD(T)": 301.1, "ZBL": 294.6, "Kr–C": 307.3, "Molière": 345.1}, {"distance_Å": 0.6, "r²SCAN": 175.5, "LDA": 173.0, "PBE0": 175.1, "ωB97M-V": 175.1, "Hartree–Fock": 178.4, "MP2": 175.2, "CCSD(T)": 175.4, "ZBL": 174.8, "Kr–C": 183.0, "Molière": 218.5}, {"distance_Å": 0.7, "r²SCAN": 109.3, "LDA": 106.8, "PBE0": 108.8, "ωB97M-V": 108.8, "Hartree–Fock": 111.9, "MP2": 109.0, "CCSD(T)": 109.1, "ZBL": 109.1, "Kr–C": 114.4, "Molière": 143.6}, {"distance_Å": 0.8, "r²SCAN": 70.75, "LDA": 68.26, "PBE0": 70.21, "ωB97M-V": 70.25, "Hartree–Fock": 73.2, "MP2": 70.43, "CCSD(T)": 70.54, "ZBL": 70.75, "Kr–C": 74.16, "Molière": 96.79}, {"distance_Å": 0.9, "r²SCAN": 46.47, "LDA": 44.08, "PBE0": 45.91, "ωB97M-V": 45.95, "Hartree–Fock": 48.77, "MP2": 46.17, "CCSD(T)": 46.28, "ZBL": 47.25, "Kr–C": 49.53, "Molière": 66.4}, {"distance_Å": 1.0, "r²SCAN": 30.56, "LDA": 28.32, "PBE0": 29.99, "ωB97M-V": 30.02, "Hartree–Fock": 32.63, "MP2": 30.27, "CCSD(T)": 30.34, "ZBL": 32.3, "Kr–C": 33.87, "Molière": 46.16}, {"distance_Å": 1.1, "r²SCAN": 20.08, "LDA": 18.02, "PBE0": 19.53, "ωB97M-V": 19.54, "Hartree–Fock": 21.95, "MP2": 19.83, "CCSD(T)": 19.84, "ZBL": 22.51, "Kr–C": 23.6, "Molière": 32.43}, {"distance_Å": 1.2, "r²SCAN": 13.25, "LDA": 11.37, "PBE0": 12.75, "ωB97M-V": 12.74, "Hartree–Fock": 14.97, "MP2": 13.09, "CCSD(T)": 13.02, "ZBL": 15.95, "Kr–C": 16.69, "Molière": 22.98}, {"distance_Å": 1.3, "r²SCAN": 8.853, "LDA": 7.151, "PBE0": 8.41, "ωB97M-V": 8.391, "Hartree–Fock": 10.3, "MP2": 8.824, "CCSD(T)": 8.64, "ZBL": 11.47, "Kr–C": 11.95, "Molière": 16.4}, {"distance_Å": 1.4, "r²SCAN": 6.045, "LDA": 4.503, "PBE0": 5.66, "ωB97M-V": 5.633, "Hartree–Fock": 7.244, "MP2": 6.145, "CCSD(T)": 5.855, "ZBL": 8.35, "Kr–C": 8.644, "Molière": 11.77}, {"distance_Å": 1.5, "r²SCAN": 4.25, "LDA": 2.853, "PBE0": 3.915, "ωB97M-V": 3.887, "Hartree–Fock": 5.234, "MP2": 4.118, "CCSD(T)": 4.031, "ZBL": 6.152, "Kr–C": 6.302, "Molière": 8.493}, {"distance_Å": 1.6, "r²SCAN": 3.045, "LDA": 1.817, "PBE0": 2.793, "ωB97M-V": 2.767, "Hartree–Fock": 3.879, "MP2": 2.959, "CCSD(T)": 2.867, "ZBL": 4.583, "Kr–C": 4.625, "Molière": 6.156}, {"distance_Å": 1.8, "r²SCAN": 1.326, "LDA": 0.656, "PBE0": 1.386, "ωB97M-V": 1.455, "Hartree–Fock": 2.197, "MP2": 1.629, "CCSD(T)": 1.504, "ZBL": 2.62, "Kr–C": 2.531, "Molière": 3.27}, {"distance_Å": 2.0, "r²SCAN": 0.383, "LDA": -0.367, "PBE0": 0.366, "ωB97M-V": 0.376, "Hartree–Fock": 1.197, "MP2": 0.72, "CCSD(T)": 0.49, "ZBL": 1.552, "Kr–C": 1.408, "Molière": 1.759}, {"distance_Å": 2.2, "r²SCAN": -0.133, "LDA": -0.95, "PBE0": -0.256, "ωB97M-V": -0.238, "Hartree–Fock": 0.586, "MP2": 0.114, "CCSD(T)": -0.137, "ZBL": 0.948, "Kr–C": 0.792, "Molière": 0.956}, {"distance_Å": 2.4, "r²SCAN": -0.499, "LDA": -1.244, "PBE0": -0.62, "ωB97M-V": -0.552, "Hartree–Fock": 0.229, "MP2": -0.184, "CCSD(T)": -0.453, "ZBL": 0.595, "Kr–C": 0.45, "Molière": 0.524}], "closest_approach": {"about": "The turning point of a head-on collision with that energy in the centre-of-mass frame, by interpolating each method's energies.", "values": [{"energy_eV": 1, "distance_Å": {"r²SCAN": 1.857, "LDA": 1.735, "PBE0": 1.867, "ωB97M-V": 1.875, "Hartree–Fock": 2.054, "MP2": 1.93, "CCSD(T)": 1.89, "ZBL": 2.178, "Kr–C": 2.119, "Molière": 2.185}, "formulas'_errors_in_%_of_r²SCAN's_distance": {"ZBL": 17.3, "Kr–C": 14.1, "Molière": 17.7}, "of_the_methods_but_Hartree–Fock": {"spread_in_%_of_r²SCAN's_distance": 10.5, "against_ZBL": "all stop the atoms closer together"}}, {"energy_eV": 3, "distance_Å": {"r²SCAN": 1.604, "LDA": 1.489, "PBE0": 1.579, "ωB97M-V": 1.576, "Hartree–Fock": 1.69, "MP2": 1.596, "CCSD(T)": 1.586, "ZBL": 1.75, "Kr–C": 1.743, "Molière": 1.828}, "formulas'_errors_in_%_of_r²SCAN's_distance": {"ZBL": 9.1, "Kr–C": 8.7, "Molière": 13.9}, "of_the_methods_but_Hartree–Fock": {"spread_in_%_of_r²SCAN's_distance": 7.2, "against_ZBL": "all stop the atoms closer together"}}, {"energy_eV": 10, "distance_Å": {"r²SCAN": 1.269, "LDA": 1.228, "PBE0": 1.258, "ωB97M-V": 1.258, "Hartree–Fock": 1.308, "MP2": 1.267, "CCSD(T)": 1.264, "ZBL": 1.343, "Kr–C": 1.355, "Molière": 1.45}, "formulas'_errors_in_%_of_r²SCAN's_distance": {"ZBL": 5.8, "Kr–C": 6.7, "Molière": 14.2}, "of_the_methods_but_Hartree–Fock": {"spread_in_%_of_r²SCAN's_distance": 3.3, "against_ZBL": "all stop the atoms closer together"}}, {"energy_eV": 30, "distance_Å": {"r²SCAN": 1.004, "LDA": 0.987, "PBE0": 1.0, "ωB97M-V": 1.0, "Hartree–Fock": 1.021, "MP2": 1.002, "CCSD(T)": 1.003, "ZBL": 1.02, "Kr–C": 1.033, "Molière": 1.122}, "formulas'_errors_in_%_of_r²SCAN's_distance": {"ZBL": 1.6, "Kr–C": 2.9, "Molière": 11.7}, "of_the_methods_but_Hartree–Fock": {"spread_in_%_of_r²SCAN's_distance": 1.7, "against_ZBL": "all stop the atoms closer together"}}, {"energy_eV": 100, "distance_Å": {"r²SCAN": 0.72, "LDA": 0.714, "PBE0": 0.719, "ωB97M-V": 0.719, "Hartree–Fock": 0.726, "MP2": 0.719, "CCSD(T)": 0.719, "ZBL": 0.719, "Kr–C": 0.73, "Molière": 0.792}, "formulas'_errors_in_%_of_r²SCAN's_distance": {"ZBL": 0.0, "Kr–C": 1.4, "Molière": 10.0}, "of_the_methods_but_Hartree–Fock": {"spread_in_%_of_r²SCAN's_distance": 0.8, "against_ZBL": "they disagree on the sign"}}, {"energy_eV": 300, "distance_Å": {"r²SCAN": 0.501, "LDA": 0.4991, "PBE0": 0.5, "ωB97M-V": 0.5, "Hartree–Fock": 0.503, "MP2": 0.5, "CCSD(T)": 0.501, "ZBL": 0.4967, "Kr–C": 0.504, "Molière": 0.53}, "formulas'_errors_in_%_of_r²SCAN's_distance": {"ZBL": -0.8, "Kr–C": 0.7, "Molière": 5.8}, "of_the_methods_but_Hartree–Fock": {"spread_in_%_of_r²SCAN's_distance": 0.3, "against_ZBL": "all stop the atoms farther apart"}}, {"energy_eV": 1000, "distance_Å": {"r²SCAN": 0.3106, "LDA": 0.31, "PBE0": 0.3105, "ωB97M-V": 0.3107, "Hartree–Fock": 0.3112, "MP2": 0.3106, "CCSD(T)": 0.3107, "ZBL": 0.3085, "Kr–C": 0.3107, "Molière": 0.3107}, "formulas'_errors_in_%_of_r²SCAN's_distance": {"ZBL": -0.7, "Kr–C": 0.0, "Molière": 0.0}, "of_the_methods_but_Hartree–Fock": {"spread_in_%_of_r²SCAN's_distance": 0.2, "against_ZBL": "all stop the atoms farther apart"}}, {"energy_eV": 3000, "distance_Å": {"r²SCAN": 0.1783, "LDA": 0.1782, "PBE0": 0.1783, "ωB97M-V": 0.1783, "Hartree–Fock": 0.1784, "MP2": 0.1783, "CCSD(T)": 0.1783, "ZBL": 0.1825, "Kr–C": 0.182, "Molière": 0.1781}, "formulas'_errors_in_%_of_r²SCAN's_distance": {"ZBL": 2.3, "Kr–C": 2.0, "Molière": -0.1}, "of_the_methods_but_Hartree–Fock": {"spread_in_%_of_r²SCAN's_distance": 0.1, "against_ZBL": "all stop the atoms closer together"}}]}, "momentum_transfer_cross_section": {"about": "The classical scattering integral of 1 − cos θ over the impact area, at that energy in the centre-of-mass frame, by our own quadrature. A calculated curve counts only where it's positive, so the pair's attraction is left out. The nuclear stopping is the energy that the moving atom loses to one at rest, integrated over the impact area, and so is that area times half its loss in a head-on collision. It's for the elements' mean masses, and leaves out electronic stopping.", "values": [{"energy_eV": 100, "area_Å²": {"r²SCAN": 2.05, "LDA": 2.01, "PBE0": 2.04, "ωB97M-V": 2.04, "Hartree–Fock": 2.09, "MP2": 2.04, "CCSD(T)": 2.05, "ZBL": 2.05, "Kr–C": 2.11, "Molière": 2.5}, "formulas'_errors_in_%_of_r²SCAN's_area": {"ZBL": 0.0, "Kr–C": 2.9, "Molière": 22.1}, "nuclear_stopping": {"Li on Zr": {"energy_in_the_laboratory_eV": 108, "eV_Å²": {"r²SCAN": 29.0, "ZBL": 29.0}}, "Zr on Li": {"energy_in_the_laboratory_eV": 1414, "eV_Å²": {"r²SCAN": 381.0, "ZBL": 381.0}}}}, {"energy_eV": 300, "area_Å²": {"r²SCAN": 1.03, "LDA": 1.02, "PBE0": 1.03, "ωB97M-V": 1.03, "Hartree–Fock": 1.04, "MP2": 1.03, "CCSD(T)": 1.03, "ZBL": 1.02, "Kr–C": 1.06, "Molière": 1.21}, "formulas'_errors_in_%_of_r²SCAN's_area": {"ZBL": -1.0, "Kr–C": 2.2, "Molière": 16.9}, "nuclear_stopping": {"Li on Zr": {"energy_in_the_laboratory_eV": 323, "eV_Å²": {"r²SCAN": 43.8, "ZBL": 43.4}}, "Zr on Li": {"energy_in_the_laboratory_eV": 4243, "eV_Å²": {"r²SCAN": 576.0, "ZBL": 570.0}}}}, {"energy_eV": 1000, "area_Å²": {"r²SCAN": 0.434, "LDA": 0.432, "PBE0": 0.434, "ωB97M-V": 0.434, "Hartree–Fock": 0.436, "MP2": 0.434, "CCSD(T)": 0.434, "ZBL": 0.422, "Kr–C": 0.432, "Molière": 0.453}, "formulas'_errors_in_%_of_r²SCAN's_area": {"ZBL": -2.7, "Kr–C": -0.3, "Molière": 4.4}, "nuclear_stopping": {"Li on Zr": {"energy_in_the_laboratory_eV": 1076, "eV_Å²": {"r²SCAN": 61.3, "ZBL": 59.7}}, "Zr on Li": {"energy_in_the_laboratory_eV": 14145, "eV_Å²": {"r²SCAN": 806.0, "ZBL": 785.0}}}}, {"energy_eV": 3000, "area_Å²": {"r²SCAN": 0.16, "LDA": 0.159, "PBE0": 0.159, "ωB97M-V": 0.16, "Hartree–Fock": 0.16, "MP2": 0.16, "CCSD(T)": 0.16, "ZBL": 0.163, "Kr–C": 0.163, "Molière": 0.16}, "formulas'_errors_in_%_of_r²SCAN's_area": {"ZBL": 1.9, "Kr–C": 2.5, "Molière": 0.6}, "nuclear_stopping": {"Li on Zr": {"energy_in_the_laboratory_eV": 3228, "eV_Å²": {"r²SCAN": 67.7, "ZBL": 69.0}}, "Zr on Li": {"energy_in_the_laboratory_eV": 42434, "eV_Å²": {"r²SCAN": 889.0, "ZBL": 907.0}}}}]}, "electronic_states": {"about": "In r²SCAN. The screening is the energy as a share of the bare nuclei's repulsion. The spin is the excess of electrons with one spin over those with the other, or 2S. Where S² is well over S(S + 1), the determinant mixes several spin states, and its spin needn't be the true ground state's. Other methods' spins are given where their lowest configuration's differs. A dipole is positive if the second atom's end is. The next configuration's energy is over the lowest's, and is given only where one that was run lies within 1 eV. It has to differ in its numbers of σ, π, δ or φ electrons, or of doubly filled orbitals.", "values": [{"distance_Å": 0.1, "screening": 0.48, "electrons": "19 σ, 18 π, 6 δ", "spin": 5, "S²": 8.75, "highest_filled_level_eV": -4.26, "dipole_D": 0.48, "starts_tried": 15}, {"distance_Å": 0.125, "screening": 0.415, "electrons": "19 σ, 18 π, 6 δ", "spin": 5, "S²": 8.75, "highest_filled_level_eV": -4.25, "dipole_D": 0.47, "starts_tried": 16}, {"distance_Å": 0.15, "screening": 0.36, "electrons": "19 σ, 18 π, 6 δ", "spin": 5, "S²": 8.75, "highest_filled_level_eV": -4.27, "dipole_D": 0.48, "starts_tried": 16}, {"distance_Å": 0.2, "screening": 0.279, "electrons": "19 σ, 18 π, 6 δ", "spin": 5, "S²": 8.75, "highest_filled_level_eV": -4.35, "dipole_D": 0.54, "starts_tried": 16}, {"distance_Å": 0.25, "screening": 0.225, "electrons": "19 σ, 18 π, 6 δ", "spin": 5, "S²": 8.75, "highest_filled_level_eV": -4.43, "dipole_D": 0.62, "next_configuration_eV": 0.9, "starts_tried": 16}, {"distance_Å": 0.3, "screening": 0.187, "electrons": "19 σ, 18 π, 6 δ", "spin": 5, "S²": 8.75, "highest_filled_level_eV": -4.16, "dipole_D": 0.69, "spin_in_other_methods": {"ωB97M-V": 1}, "next_configuration_eV": 0.58, "starts_tried": 16}, {"distance_Å": 0.35, "screening": 0.156, "electrons": "19 σ, 18 π, 6 δ", "spin": 5, "S²": 8.75, "highest_filled_level_eV": -3.51, "dipole_D": 0.71, "spin_in_other_methods": {"LDA": 1, "PBE0": 1, "ωB97M-V": 1, "MP2": 1, "CCSD(T)": 1}, "next_configuration_eV": 0.13, "starts_tried": 23}, {"distance_Å": 0.4, "screening": 0.128, "electrons": "19 σ, 20 π, 4 δ", "spin": 1, "S²": 0.76, "highest_filled_level_eV": -3.85, "dipole_D": 0.14, "next_configuration_eV": 0.41, "starts_tried": 15}, {"distance_Å": 0.45, "screening": 0.106, "electrons": "19 σ, 20 π, 4 δ", "spin": 1, "S²": 0.76, "highest_filled_level_eV": -3.92, "dipole_D": 0.27, "next_configuration_eV": 0.78, "starts_tried": 15}, {"distance_Å": 0.5, "screening": 0.0871, "electrons": "19 σ, 20 π, 4 δ", "spin": 1, "S²": 0.76, "highest_filled_level_eV": -3.87, "dipole_D": 0.45, "next_configuration_eV": 0.82, "starts_tried": 15}, {"distance_Å": 0.6, "screening": 0.061, "electrons": "19 σ, 20 π, 4 δ", "spin": 1, "S²": 0.76, "highest_filled_level_eV": -3.68, "dipole_D": 0.84, "next_configuration_eV": 0.52, "starts_tried": 15}, {"distance_Å": 0.7, "screening": 0.0443, "electrons": "19 σ, 20 π, 4 δ", "spin": 1, "S²": 0.77, "highest_filled_level_eV": -3.49, "dipole_D": 1.29, "next_configuration_eV": 0.1, "starts_tried": 19}, {"distance_Å": 0.8, "screening": 0.0328, "electrons": "20 σ, 19 π, 4 δ", "spin": 1, "S²": 0.8, "highest_filled_level_eV": -4.51, "dipole_D": 2.95, "next_configuration_eV": 0.16, "starts_tried": 21}, {"distance_Å": 0.9, "screening": 0.0242, "electrons": "20 σ, 19 π, 4 δ", "spin": 1, "S²": 0.82, "highest_filled_level_eV": -4.45, "dipole_D": 2.97, "next_configuration_eV": 0.28, "starts_tried": 21}, {"distance_Å": 1.0, "screening": 0.0177, "electrons": "20 σ, 19 π, 4 δ", "spin": 1, "S²": 0.86, "highest_filled_level_eV": -4.35, "dipole_D": 2.78, "next_configuration_eV": 0.34, "starts_tried": 21}, {"distance_Å": 1.1, "screening": 0.0128, "electrons": "20 σ, 19 π, 4 δ", "spin": 1, "S²": 0.94, "highest_filled_level_eV": -4.26, "dipole_D": 2.42, "next_configuration_eV": 0.39, "starts_tried": 21}, {"distance_Å": 1.2, "screening": 0.0092, "electrons": "20 σ, 19 π, 4 δ", "spin": 1, "S²": 1.03, "highest_filled_level_eV": -4.14, "dipole_D": 2.0, "next_configuration_eV": 0.36, "starts_tried": 27}, {"distance_Å": 1.3, "screening": 0.00666, "electrons": "20 σ, 19 π, 4 δ", "spin": 1, "S²": 1.11, "highest_filled_level_eV": -4.01, "dipole_D": 1.54, "spin_in_other_methods": {"Hartree–Fock": 3}, "next_configuration_eV": 0.23, "starts_tried": 26}, {"distance_Å": 1.4, "screening": 0.0049, "electrons": "20 σ, 19 π, 4 δ", "spin": 1, "S²": 1.17, "highest_filled_level_eV": -3.91, "dipole_D": 1.08, "spin_in_other_methods": {"Hartree–Fock": 3}, "next_configuration_eV": 0.13, "starts_tried": 19}, {"distance_Å": 1.5, "screening": 0.00369, "electrons": "20 σ, 19 π, 4 δ", "spin": 1, "S²": 1.2, "highest_filled_level_eV": -3.83, "dipole_D": 0.61, "spin_in_other_methods": {"Hartree–Fock": 3}, "next_configuration_eV": 0.05, "starts_tried": 19}, {"distance_Å": 1.6, "screening": 0.00282, "electrons": "20 σ, 18 π, 5 δ", "spin": 3, "S²": 3.8, "highest_filled_level_eV": -3.68, "dipole_D": 0.19, "spin_in_other_methods": {"LDA": 1, "PBE0": 1, "ωB97M-V": 1, "MP2": 1, "CCSD(T)": 1}, "next_configuration_eV": 0.04, "starts_tried": 22}, {"distance_Å": 1.8, "screening": 0.00138, "electrons": "20 σ, 18 π, 5 δ", "spin": 5, "S²": 8.75, "highest_filled_level_eV": -2.86, "dipole_D": -1.18, "spin_in_other_methods": {"LDA": 3, "PBE0": 3, "ωB97M-V": 3, "MP2": 1, "CCSD(T)": 1}, "next_configuration_eV": 0.16, "starts_tried": 26}, {"distance_Å": 2.0, "screening": 0.000443, "electrons": "20 σ, 18 π, 5 δ", "spin": 5, "S²": 8.75, "highest_filled_level_eV": -2.82, "dipole_D": -0.59, "spin_in_other_methods": {"LDA": 3, "PBE0": 3, "ωB97M-V": 3, "MP2": 3, "CCSD(T)": 3}, "next_configuration_eV": 0.11, "starts_tried": 21}, {"distance_Å": 2.2, "screening": -0.000169, "electrons": "20 σ, 18 π, 5 δ", "spin": 3, "S²": 3.86, "highest_filled_level_eV": -3.38, "dipole_D": -2.19, "next_configuration_eV": 0.02, "starts_tried": 22}, {"distance_Å": 2.4, "screening": -0.000694, "electrons": "20 σ, 18 π, 5 δ", "spin": 3, "S²": 3.84, "highest_filled_level_eV": -3.14, "dipole_D": -1.89, "next_configuration_eV": 0.12, "starts_tried": 29}]}, "convergence_with_the_basis": [{"distance_Å": 0.2, "r²SCAN_eV": {"double_zeta": 2414.6, "triple_zeta": 2406.6, "quadruple_zeta": 2405.2}, "triple_over_quadruple_in_%": 0.1}, {"distance_Å": 0.5, "r²SCAN_eV": {"double_zeta": 301.6, "triple_zeta": 301.2, "quadruple_zeta": 301.1}, "triple_over_quadruple_in_%": 0.0}, {"distance_Å": 1.0, "r²SCAN_eV": {"double_zeta": 30.65, "triple_zeta": 30.56, "quadruple_zeta": 30.53}, "triple_over_quadruple_in_%": 0.1}, {"distance_Å": 1.6, "r²SCAN_eV": {"double_zeta": 3.067, "triple_zeta": 3.045, "quadruple_zeta": 3.039}, "triple_over_quadruple_in_%": 0.2}], "against_VASP": {"about": "How close VASP's PAW files can come. These are other runs than those above: r²SCAN without spin and with Fermi smearing of 0.3 eV, for the pair and its atoms, so that both codes treat spin and occupations alike. The values are free energies. VASP had its PBE-made files, a cubic box of 11 Å and the stated cutoff. Its error is against PySCF with all electrons, and includes those of its frozen cores, its overlapping spheres, its cutoff and its box, and that of PySCF's basis. The box's reached 3.5% in tests with Cs, at 3 eV. VASP's error is given as a percentage only where the all-electron repulsion is over 3 eV. A null is a run that didn't converge or finish, as VASP's may not where its spheres overlap far.", "values": [{"distance_Å": 0.6, "all_electrons_eV": 174.8, "VASP_eV": {"Li and Zr_sv at 400 eV": 87.05, "Li_sv and Zr_sv at 500 eV": 93.04, "Li_AE_GW and Zr_sv_GW at 900 eV": 196.2}, "error_in_%": {"Li and Zr_sv at 400 eV": -50.2, "Li_sv and Zr_sv at 500 eV": -46.8, "Li_AE_GW and Zr_sv_GW at 900 eV": 12.3}}, {"distance_Å": 0.7, "all_electrons_eV": 108.3, "VASP_eV": {"Li and Zr_sv at 400 eV": 58.0, "Li_sv and Zr_sv at 500 eV": -1.198, "Li_AE_GW and Zr_sv_GW at 900 eV": 119.6}, "error_in_%": {"Li and Zr_sv at 400 eV": -46.5, "Li_sv and Zr_sv at 500 eV": -101.1, "Li_AE_GW and Zr_sv_GW at 900 eV": 10.4}}, {"distance_Å": 0.8, "all_electrons_eV": 69.85, "VASP_eV": {"Li and Zr_sv at 400 eV": 40.68, "Li_sv and Zr_sv at 500 eV": -59.53, "Li_AE_GW and Zr_sv_GW at 900 eV": 74.01}, "error_in_%": {"Li and Zr_sv at 400 eV": -41.8, "Li_sv and Zr_sv at 500 eV": -185.2, "Li_AE_GW and Zr_sv_GW at 900 eV": 6.0}}, {"distance_Å": 0.9, "all_electrons_eV": 45.61, "VASP_eV": {"Li and Zr_sv at 400 eV": 30.91, "Li_sv and Zr_sv at 500 eV": -77.46, "Li_AE_GW and Zr_sv_GW at 900 eV": 46.94}, "error_in_%": {"Li and Zr_sv at 400 eV": -32.2, "Li_sv and Zr_sv at 500 eV": -269.9, "Li_AE_GW and Zr_sv_GW at 900 eV": 2.9}}, {"distance_Å": 1.0, "all_electrons_eV": 29.72, "VASP_eV": {"Li and Zr_sv at 400 eV": 24.06, "Li_sv and Zr_sv at 500 eV": -46.05, "Li_AE_GW and Zr_sv_GW at 900 eV": 30.11}, "error_in_%": {"Li and Zr_sv at 400 eV": -19.1, "Li_sv and Zr_sv at 500 eV": -254.9, "Li_AE_GW and Zr_sv_GW at 900 eV": 1.3}}, {"distance_Å": 1.1, "all_electrons_eV": 19.27, "VASP_eV": {"Li and Zr_sv at 400 eV": 17.82, "Li_sv and Zr_sv at 500 eV": -6.373, "Li_AE_GW and Zr_sv_GW at 900 eV": 19.35}, "error_in_%": {"Li and Zr_sv at 400 eV": -7.5, "Li_sv and Zr_sv at 500 eV": -133.1, "Li_AE_GW and Zr_sv_GW at 900 eV": 0.4}}, {"distance_Å": 1.2, "all_electrons_eV": 12.46, "VASP_eV": {"Li and Zr_sv at 400 eV": 12.6, "Li_sv and Zr_sv at 500 eV": 9.126, "Li_AE_GW and Zr_sv_GW at 900 eV": 12.5}, "error_in_%": {"Li and Zr_sv at 400 eV": 1.1, "Li_sv and Zr_sv at 500 eV": -26.7, "Li_AE_GW and Zr_sv_GW at 900 eV": 0.3}}, {"distance_Å": 1.3, "all_electrons_eV": 8.081, "VASP_eV": {"Li and Zr_sv at 400 eV": 8.626, "Li_sv and Zr_sv at 500 eV": 8.601, "Li_AE_GW and Zr_sv_GW at 900 eV": 8.138}, "error_in_%": {"Li and Zr_sv at 400 eV": 6.7, "Li_sv and Zr_sv at 500 eV": 6.4, "Li_AE_GW and Zr_sv_GW at 900 eV": 0.7}}, {"distance_Å": 1.4, "all_electrons_eV": 5.291, "VASP_eV": {"Li and Zr_sv at 400 eV": 5.807, "Li_sv and Zr_sv at 500 eV": 5.928, "Li_AE_GW and Zr_sv_GW at 900 eV": 5.352}, "error_in_%": {"Li and Zr_sv at 400 eV": 9.7, "Li_sv and Zr_sv at 500 eV": 12.0, "Li_AE_GW and Zr_sv_GW at 900 eV": 1.1}}, {"distance_Å": 1.5, "all_electrons_eV": 3.51, "VASP_eV": {"Li and Zr_sv at 400 eV": 3.884, "Li_sv and Zr_sv at 500 eV": 3.893, "Li_AE_GW and Zr_sv_GW at 900 eV": 3.56}, "error_in_%": {"Li and Zr_sv at 400 eV": 10.7, "Li_sv and Zr_sv at 500 eV": 10.9, "Li_AE_GW and Zr_sv_GW at 900 eV": 1.4}}, {"distance_Å": 1.6, "all_electrons_eV": 2.35, "VASP_eV": {"Li and Zr_sv at 400 eV": 2.588, "Li_sv and Zr_sv at 500 eV": 2.513, "Li_AE_GW and Zr_sv_GW at 900 eV": 2.389}}, {"distance_Å": 1.8, "all_electrons_eV": 0.983, "VASP_eV": {"Li and Zr_sv at 400 eV": 1.064, "Li_sv and Zr_sv at 500 eV": 0.979, "Li_AE_GW and Zr_sv_GW at 900 eV": 1.008}}]}, "run_times": ["a free atom's levels in PySCF, in r²SCAN and then Hartree–Fock, to choose its frozen core, 2 runs (1 atoms): 3 to 7 s each on 16 vCPUs (AMD EPYC).", "all-electron runs of a free atom in PySCF: a search of its configurations in r²SCAN, and then LDA, PBE0, ωB97M-V, Hartree–Fock, MP2 and CCSD(T), 2 runs (1 atoms): 7 to 285 s each on 16 vCPUs (AMD EPYC).", "all-electron runs of the pair at each distance in PySCF: a search of its configurations in r²SCAN, and then LDA, PBE0, ωB97M-V, Hartree–Fock, MP2 and CCSD(T) (2 atoms): 7,364 s on 16 vCPUs (AMD EPYC).", "a search of the pair's configurations, in all-electron Hartree–Fock in PySCF (2 atoms): 1,205 s on 16 vCPUs (AMD EPYC).", "all-electron runs of a free atom in PySCF, from each high-spin filling of its s and d orbitals: r²SCAN, LDA, PBE0, ωB97M-V, Hartree–Fock, MP2 and CCSD(T) (1 atoms): 600 s on 16 vCPUs (AMD EPYC).", "all-electron r²SCAN single points without spin in PySCF, of the pair and its atoms (2 atoms): 39 s on 16 vCPUs (AMD EPYC)."]}